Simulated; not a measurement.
{"material": "amorphous In₅₆Ga₃₀Zn₁₄ oxide", "family": "amorphous oxide semiconductors", "design": {"base": "In", "second": "Ga", "second_percent": 30, "third": "Zn", "third_percent": 14, "fourth": null, "fourth_percent": 0}, "nominal_atomic_percent": {"Ga": 12.35, "In": 23.05, "O": 58.85, "Zn": 5.76}, "method": "One cell of this glass, which learned potentials quenched from the melt and DFT then relaxed. One cell's values scatter about the glass's. Springs kept the hot anions from pairing. So fast a quench leaves more disorder than a real glass has, and the composition may really crystallise or unmix. VASP then calculated the cells in r²SCAN+rVV10 at one k-point, without spin. A cell counts as relaxed if no force is over 0.15 eV/Å. A learned potential proposes how the ions follow a strain or a field, and directions in which it slides are pinned. That can leave one cell's modulus a fifth too high. The moduli are Voigt's averages, an upper bound. Neighbours are counted within 1.32 times the cation's usual distance to its three nearest anions, and their means are over the cations. The mean bond length averages each kind of bond's median. The formation energy is from the elements' crystals and molecules, whose runs had their own cutoff and k-meshes, with no correction. The electrons' responses are plain r²SCAN's. The spectrum is of independent electrons on a finer mesh, with the empty bands raised by HSE06's shift. Tauc's line is fitted where α is 30,000 to 200,000 per cm, and no gap is given where it ends well below the cells' lowest transitions. The index is at 633 nm, from ε∞ in a finite field, with that spectrum's dispersion.", "check_against_measurements": {"summary": "Against measurements on dense films and bulk glasses of oxides and oxynitrides, this method's mean error, and its root-mean-square error in a change, were: density 1% low and 5% (45 cases); Young's modulus 18% low and 21% (29 cases); index 1% high and 3% (34 cases); dielectric constant κ 3% low and 37% (76 cases); Tauc gap 13% low and 23% (31 cases, and 1 with no value). Over amorphous materials of all sorts, they were 1% high and 2% for 50 bond lengths, and 1% high and 13% for 53 coordination numbers. No formation energy or thermal conductivity was compared.", "properties": {"density": {"bar": "met", "least_change_taken_as_resolved": "12%"}, "Young's modulus": {"bar": "missed, with an error in a change of 21% (23% among films), against a bar of 11% and 64% for predicting no change", "least_change_taken_as_resolved": "26%"}, "refractive index": {"bar": "missed, with an error in a change of 4.1% among films, against a bar of 3.5% and 19% for predicting no change", "least_change_taken_as_resolved": "7%"}, "dielectric constant κ": {"bar": "missed, with an error in a change of 37% (45% among films), against a bar of 15% and 90% for predicting no change", "least_change_taken_as_resolved": "57%"}, "mean bond length": {"bar": "missed, with an error in a change of 2.7% among films, against a bar of 2% and 22% for predicting no change", "least_change_taken_as_resolved": "4%"}, "mean coordination number": {"bar": "missed, with an error in a change of 13% (15% among films), against a bar of 10% and 69% for predicting no change", "least_change_taken_as_resolved": "17%"}}}, "atoms_in_the_cell": {"Ga": 13, "In": 23, "O": 59, "Zn": 5}, "density_g_per_cm3": 6.329, "youngs_modulus_gpa": 116.206, "mean_coordination": 5.122, "mean_bond_length_angstrom": 2.061, "formation_energy_ev_per_atom": -1.846, "bulk_modulus_gpa": 109.861, "shear_modulus_gpa": 43.894, "failures": [], "structure_from_the_learned_potential": {"cubic_cell_side_angstrom": 10.849, "positions_angstrom": {"Ga": [[1.353, 9.397, 4.674], [2.368, 0.54, 7.846], [9.583, 10.257, 0.923], [5.46, 5.336, 6.414], [8.564, 10.474, 3.939], [1.21, 4.096, 2.293], [2.177, 7.941, 1.893], [4.603, 3.518, 4.18], [5.065, 8.347, 3.194], [5.348, 4.563, 9.835], [3.969, 5.209, 1.891], [5.49, 0.683, 4.212], [6.731, 8.043, 8.153]], "In": [[7.327, 4.821, 3.371], [3.562, 6.947, 8.245], [2.497, 3.98, 7.451], [1.006, 1.975, 10.43], [1.245, 5.461, 10.254], [9.996, 10.298, 7.446], [2.045, 1.788, 4.881], [9.762, 7.13, 2.72], [3.165, 0.374, 2.18], [6.692, 6.88, 0.527], [9.661, 2.247, 2.324], [8.064, 4.906, 7.996], [2.491, 6.326, 4.616], [10.288, 2.642, 7.812], [5.191, 2.111, 7.016], [4.288, 9.33, 5.951], [10.373, 4.436, 4.871], [1.505, 9.398, 10.275], [0.247, 7.3, 7.069], [9.487, 7.545, 9.875], [7.725, 7.656, 5.39], [4.361, 1.05, 10.025], [7.662, 1.707, 9.843]], "O": [[1.609, 7.413, 0.232], [6.789, 6.496, 7.046], [10.783, 8.858, 8.823], [8.723, 0.497, 5.546], [3.663, 7.068, 2.757], [9.354, 6.581, 7.931], [2.77, 9.498, 1.171], [2.385, 4.705, 1.008], [6.961, 0.217, 3.215], [3.047, 4.585, 3.511], [8.775, 0.957, 8.106], [6.142, 2.376, 4.988], [5.546, 0.119, 6.04], [0.858, 5.771, 5.796], [8.733, 3.331, 3.811], [5.704, 5.055, 4.658], [8.017, 10.821, 0.155], [3.656, 3.096, 5.833], [8.894, 3.36, 9.269], [5.434, 3.959, 2.432], [3.42, 2.032, 8.278], [7.062, 5.336, 9.847], [3.026, 10.274, 9.152], [5.184, 0.677, 1.102], [2.586, 8.222, 5.556], [9.688, 0.222, 2.598], [6.143, 8.45, 1.755], [4.907, 5.82, 0.424], [1.045, 3.647, 9.066], [0.163, 5.441, 3.012], [1.606, 6.566, 8.458], [4.918, 8.416, 7.886], [0.229, 0.084, 0.114], [0.93, 2.981, 6.309], [7.866, 9.049, 7.072], [5.63, 2.833, 10.321], [8.074, 5.911, 1.768], [3.674, 5.799, 6.442], [6.038, 3.991, 7.573], [2.772, 1.607, 0.488], [0.674, 2.857, 3.586], [3.759, 4.989, 8.98], [0.009, 9.107, 5.973], [3.967, 1.757, 3.615], [7.419, 8.095, 9.822], [9.022, 3.708, 6.467], [4.347, 9.982, 3.695], [10.099, 5.765, 10.69], [1.017, 8.014, 3.342], [5.695, 7.993, 4.889], [7.997, 2.764, 1.029], [6.08, 0.882, 8.591], [2.628, 0.044, 6.139], [1.583, 0.08, 3.694], [9.667, 8.426, 0.986], [8.732, 6.046, 4.522], [0.621, 0.895, 8.305], [0.047, 3.216, 0.974], [8.715, 8.665, 3.869]], "Zn": [[8.791, 4.412, 0.202], [6.031, 2.452, 1.38], [7.242, 0.068, 7.095], [8.059, 2.337, 5.373], [6.625, 10.277, 1.38]]}}, "structure_relaxed_by_dft": {"cubic_cell_side_angstrom": 10.813, "positions_angstrom": {"Ga": [[1.342, 9.366, 4.643], [2.35, 0.55, 7.814], [9.556, 10.216, 0.915], [5.43, 5.335, 6.404], [8.548, 10.42, 3.938], [1.231, 4.071, 2.286], [2.193, 7.904, 1.869], [4.58, 3.518, 4.169], [5.067, 8.309, 3.2], [5.33, 4.547, 9.775], [3.968, 5.191, 1.867], [5.464, 0.684, 4.197], [6.711, 8.037, 8.143]], "In": [[7.311, 4.792, 3.367], [3.542, 6.946, 8.259], [2.427, 4.04, 7.38], [1.001, 1.986, 10.379], [1.248, 5.42, 10.212], [9.932, 10.252, 7.402], [2.027, 1.777, 4.858], [9.745, 7.087, 2.7], [3.155, 0.376, 2.169], [6.687, 6.853, 0.525], [9.641, 2.222, 2.314], [8.043, 4.896, 7.978], [2.466, 6.306, 4.587], [10.228, 2.615, 7.781], [5.136, 2.116, 7.008], [4.27, 9.295, 5.944], [10.339, 4.394, 4.866], [1.5, 9.364, 10.231], [0.264, 7.283, 7.019], [9.466, 7.519, 9.82], [7.738, 7.611, 5.399], [4.338, 1.057, 9.996], [7.617, 1.714, 9.82]], "O": [[1.649, 7.365, 0.2], [6.763, 6.484, 7.045], [10.763, 8.83, 8.771], [8.738, 0.5, 5.538], [3.67, 7.03, 2.757], [9.328, 6.566, 7.873], [2.773, 9.469, 1.15], [2.4, 4.652, 0.975], [6.946, 0.22, 3.213], [3.017, 4.56, 3.488], [8.723, 0.953, 8.098], [6.111, 2.39, 4.978], [5.521, 0.131, 6.027], [0.884, 5.696, 5.811], [8.71, 3.305, 3.797], [5.682, 5.063, 4.642], [7.99, 10.79, 0.148], [3.616, 3.106, 5.817], [8.866, 3.352, 9.25], [5.423, 3.959, 2.419], [3.375, 2.055, 8.265], [7.051, 5.334, 9.815], [3.023, 10.239, 9.114], [5.16, 0.666, 1.111], [2.555, 8.191, 5.56], [9.673, 0.202, 2.595], [6.146, 8.412, 1.758], [4.885, 5.831, 0.395], [1.016, 3.639, 9.004], [0.186, 5.416, 3.018], [1.591, 6.522, 8.412], [4.895, 8.408, 7.88], [0.232, 0.097, 0.102], [0.884, 2.948, 6.264], [7.86, 9.034, 7.053], [5.616, 2.824, 10.301], [8.061, 5.889, 1.777], [3.648, 5.814, 6.427], [6.0, 3.983, 7.578], [2.755, 1.614, 0.49], [0.666, 2.815, 3.556], [3.718, 4.978, 8.953], [10.794, 9.075, 5.92], [3.948, 1.757, 3.601], [7.407, 8.1, 9.809], [8.965, 3.697, 6.453], [4.318, 9.941, 3.689], [10.073, 5.757, 10.657], [1.026, 7.966, 3.324], [5.704, 7.981, 4.902], [7.974, 2.747, 1.04], [6.03, 0.877, 8.572], [2.625, 0.049, 6.103], [1.565, 0.08, 3.657], [9.668, 8.385, 0.972], [8.721, 5.996, 4.529], [0.595, 0.876, 8.268], [0.036, 3.222, 0.953], [8.688, 8.608, 3.845]], "Zn": [[8.791, 4.387, 0.225], [6.022, 2.434, 1.397], [7.196, 0.082, 7.085], [8.02, 2.325, 5.363], [6.61, 10.236, 1.376]]}}, "run_times": ["melt and quench on the learned potential PET-MAD-S 1.6 (with VASP's single points, to correct its pressure), 6 runs (100 to 102 atoms): 2,050 to 3,618 s each on 16 vCPUs (AMD EPYC, Intel Xeon).", "r²SCAN+rVV10 relaxation in VASP, 6 runs (100 to 102 atoms): 979 to 7,074 s each on 16 vCPUs (AMD EPYC, Intel Xeon).", "r²SCAN response to a field in VASP, 4 runs (102 atoms): 2,466 to 5,216 s each on 16 vCPUs (AMD EPYC, Intel Xeon).", "r²SCAN+rVV10 force constants in VASP, 4 runs (102 atoms): 1,653 to 2,202 s each on 16 vCPUs (AMD EPYC, Intel Xeon).", "r²SCAN+rVV10 elastic constants in VASP, 6 runs (100 to 102 atoms): 2,555 to 4,734 s each on 16 vCPUs (AMD EPYC, Intel Xeon).", "HSE06 levels in VASP, 4 runs (102 atoms): 303 to 519 s each on 16 vCPUs (AMD EPYC, Intel Xeon).", "r²SCAN optical spectrum in VASP, 4 runs (102 atoms): 1,599 to 2,209 s each on 16 vCPUs (AMD EPYC, Intel Xeon)."]}